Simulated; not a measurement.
{"formula": "CuF3", "space_group": "R-3c", "property": "band gap", "method": {"name": "HSE06, without phonons or spin–orbit coupling", "program": "dft", "known_error": "In our tests on 44 magnetic insulators of 3d metals, HSE06 missed the measured gap, mostly an edge of absorption, by 0.7 eV on average, and was usually too wide."}, "notes": ["Excitations within a partly filled d shell can absorb light far below this gap.", "Coordinates of k are in the reciprocal axes of the conventional cell.", "The remaining notes are on the crystal's structure and ground state.", "r²SCAN can choose the wrong magnetic order, or give one to a crystal that really has none."], "structure": {"cell": {"a": 4.855, "c": 13.008}, "sites": [["Cu", "6b", 0, 0, 0], ["F", "18e", 0.3713, 0, 0.25]], "relaxed_in": "r²SCAN", "starting_structure": "a calculated one, made by putting other elements into a structure from the Materials Project or the Crystallography Open Database and relaxing it with the learned potential PET-OMat"}, "values": {"band_gap_eV": 3.73, "gap_type": "indirect", "valence_top_at": "zone-boundary point k = (0.5, 0, 0.5)", "conduction_bottom_at": "zone-boundary point k = (0, 0.5, 1)", "least_direct_gap_eV": 3.83, "least_direct_gap_at": "zone-boundary point k = (0.5, 0, 0.5)"}, "ground_state": {"method": "r²SCAN", "program": "dft", "energy_above_hull_meV_per_atom": 0, "band_gap_eV": 1.83, "magnetic_order": "antiferromagnetic"}, "run_times": {"this_property": ["HSE06 single point with band energies (8 atoms, 108 k-points, bands at 4 k-points, spin-polarised): 21 s on 16 vCPUs (AMD EPYC)."]}}